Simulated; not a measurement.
{"formula": "Mg2NbPt9", "space_group": "P4/mmm", "property": "orbital make-up of the electronic states", "method": {"name": "r²SCAN, with Löwdin's projections of the states", "program": "our DFT code", "known_error": "In our tests on 61 crystals, our DFT code and VASP agreed within 0.05 eV on a centre and 1 point on a share nine times in ten, but another choice of orbitals often changes a share by 10 to 60% of itself, and typically moves a centre by 0.1 eV, or by 0.3 for an early metal's d and 0.7 for a metal's p."}, "notes": ["Our DFT code projects the states on free atoms' orbitals, made orthogonal by Löwdin's method, and our own script averages over energy, so counts and shares are approximate.", "A shell's centre is the mean energy of the middle 80% of its filled states, over all its element's atoms, and its marks are the means around their 10% and 90% points. Its count includes its share of the bonds, so a formally empty shell has one too.", "Energies are from the Fermi level, and states are counted down to −12 eV, or −17 for Nb 4d. A shell may have gaps between its marks, so its centre is a mean and needn't be a level. Weight in a distant band can pull a mark far out, and the centre too.", "Densities of states are of both spins, and are converged to about 5%, except beside narrow peaks and in dips. Those at the Fermi level are averaged over about 0.1 eV, so beside a steep edge they take in its tail.", "The rest of the states lies in shells that aren't named, such as most elements' outer s, or in no orbital, as between the atoms. Most metals' empty p shells aren't projected on, so their neighbours' counts and shares take in part of that weight.", "These states are calculated without spin–orbit coupling, which would split Pt 5d."], "structure": {"cell": {"a": 3.944, "c": 11.803}, "sites": [["Mg", "2g", 0, 0, 0.3379], ["Nb", "1a", 0, 0, 0], ["Pt", "1c", 0.5, 0.5, 0], ["Pt", "2e", 0, 0.5, 0.5], ["Pt", "2h", 0.5, 0.5, 0.3334], ["Pt", "4i", 0, 0.5, 0.1648]], "relaxed_in": "r²SCAN", "starting_structure": "a calculated one from the Alexandria database"}, "values": {"filled_shells": {"Nb 4d": {"electrons_per_atom": 4.1, "centre_eV": -3.81, "lower_mark_eV": -6.6, "upper_mark_eV": -0.7}, "Pt 5d": {"electrons_per_atom": 9.0, "centre_eV": -3.49, "lower_mark_eV": -5.9, "upper_mark_eV": -1.1}}, "states_at_the_fermi_level_per_eV_per_atom": 0.73, "mean_states_per_eV_per_atom_in_ranges_from_the_fermi_level": {"−1.5 to 0 eV": 0.8, "−0.3 to 0 eV": 0.74, "0 to 0.3 eV": 0.55, "0 to 1.5 eV": 0.42}, "shares_at_the_fermi_level_percent": {"Pt 5d": 81, "Nb 4d": 5, "the rest": 13}, "states_at_the_fermi_level_per_eV_per_atom_of_its_element": {"Nb 4d": 0.47, "Pt 5d": 0.79}}, "ground_state": {"method": "r²SCAN", "program": "our DFT code", "energy_above_hull_meV_per_atom": 3, "magnetic_order": "none"}, "notes_on_the_results": {"notes": ["Within 1.5 eV of the Fermi level the density of states, per eV and atom and averaged over about 0.1 eV, is highest (1.12) at the lower end of that range. Within 1.5 eV of the Fermi level it is lowest (0.20) at +0.50 eV."]}, "run_times": {"this_property": ["Our DFT code, r²SCAN single point with density of states (12 atoms, 243 k-points, 1,734-point k-mesh for the density of states): 20 s on 16 vCPUs (AMD EPYC)."]}}